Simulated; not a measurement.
{"formula": "NaSm3SiS7", "space_group": "P6_3", "property": "elastic stiffness", "method": {"name": "r²SCAN, from the stresses under strains of about 1% with the atoms relaxed, at 0 K", "program": "our DFT code", "known_error": "In our tests of r²SCAN on semiconductors and insulators without moments, the bulk modulus was typically 6% from the measured one (167 crystals), and the shear modulus 4%, mostly too high (57)."}, "notes": ["The constants are the independent ones, in Voigt's notation, with x along a and y in the plane of a and b.", "The first three moduli are a polycrystal's, as Hill's means of Reuss's and Voigt's bounds, and they give the sound speeds and the Debye temperature. The hydrostatic bulk modulus is a single crystal's, in the limit of zero pressure. The minimum conductivity is Cahill's estimate of what vibrations alone would carry in the same solid fully disordered, at high temperature, and isn't the crystal's.", "An elastically stable crystal can still have unstable vibrations.", "With 4f held in the core, any softening from those electrons' order or their response to a strain is left out. In our tests on 19 such crystals of trivalent lanthanides, eight of them elements, the bulk modulus was typically 4% from the measured one.", "The remaining notes are on the crystal's structure and ground state.", "Sm is calculated as trivalent, with its 4f electrons held in the core, so their moment and levels are left out. Its PAW file is pslibrary's, regenerated with an added f projector that was set by agreement with VASP.", "Sm's empty 4f level may really lie below the conduction band, and narrow the gap.", "The gap in r²SCAN is usually too narrow, unless a real 4f level lies inside it."], "structure": {"cell": {"a": 10.153, "c": 5.735}, "sites": [["Na", "2a", 0, 0, 0], ["Sm", "6c", 0.1255, 0.3609, 0.2697], ["Si", "2b", "1/3", "2/3", 0.8582], ["S", "2b", "1/3", "2/3", 0.4918], ["S", "6c", 0.0898, 0.2585, 0.7488], ["S", "6c", 0.1129, 0.5901, 0.0045]], "relaxed_in": "r²SCAN", "starting_structure": "a calculated one from the Materials Project"}, "values": {"bulk_modulus_GPa": 71.2, "shear_modulus_GPa": 38.0, "young_modulus_GPa": 96.7, "poisson_ratio": 0.27, "elastically_stable": true, "elastic_constants_GPa": {"C11": 119, "C12": 38.5, "C13": 54.7, "C33": 108, "C44": 43.8}, "density_g_per_cm3": 4.71, "hydrostatic_bulk_modulus_GPa": 71.2, "bulk_modulus_bounds_GPa": [71.2, 71.2], "shear_modulus_bounds_GPa": [37.2, 38.7], "universal_anisotropy_index": 0.21, "bulk_over_shear_modulus": 1.88, "young_moduli_along_x_y_z_GPa": [89.8, 89.8, 69.6], "linear_compressibilities_along_x_y_z_per_TPa": [4.83, 4.83, 4.38], "longitudinal_sound_speed_km_per_s": 5.08, "transverse_sound_speed_km_per_s": 2.84, "mean_sound_speed_km_per_s": 3.16, "debye_temperature_K": 339, "minimum_lattice_thermal_conductivity_W_per_m_K": 0.78}, "measured": ["Measured: density 4.935 g/cm³ (hexagonal, single crystal, calculated from cell, X-ray)."], "ground_state": {"method": "r²SCAN", "program": "our DFT code", "energy_above_hull_meV_per_atom": 24, "magnetic_order_without_4f_moments": "none"}, "run_times": {"this_property": ["Our DFT code, r²SCAN relaxation in a fixed cell for the elastic constants, 5 runs (24 atoms, 45 k-points): from 20 s (3 steps) to 72 s (5 steps) on 16 vCPUs (AMD EPYC), summing to 3.7 min."]}}